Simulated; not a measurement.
{"formula": "NaNb4(PO4)6", "space_group": "R-3", "property": "electric field gradients and quadrupole couplings", "method": {"name": "r²SCAN", "program": "dft", "known_error": "In our tests on 74 crystals, none a known magnet or with a U, 83 quadrupole couplings lay typically 10% from the measured ones, but small ones can be far off, and in four salts with nearly degenerate d orbitals Fe's Mössbauer splittings were mostly 1.6 to 3 times too large."}, "notes": ["The gradients are for atoms at rest. Vzz is the tensor's principal value of largest size. A coupling is the size of eQVzz/h, for the isotope's tabulated quadrupole moment Q (Stone, IAEA, INDC(NDS)-0833, 2021). A site's number counts its element's sites in the structure's order.", "The remaining notes are on the crystal's structure and ground state.", "r²SCAN can choose the wrong magnetic order, or give one to a crystal that really has none."], "caution": "The crystal's structure or ground state is in some doubt; see the notes after the results.", "structure": {"cell": {"a": 8.791, "c": 22.03}, "sites": [["Na", "3a", 0, 0, 0], ["Nb", "6c", 0, 0, 0.1443], ["Nb", "6c", 0, 0, 0.359], ["P", "18f", 0.003, 0.2886, 0.7495], ["O", "18f", 0.0132, 0.8129, 0.1923], ["O", "18f", 0.0291, 0.1984, 0.6943], ["O", "18f", 0.0201, 0.8283, 0.9142], ["O", "18f", 0.0341, 0.2027, 0.409]], "relaxed_in": "r²SCAN", "starting_structure": "a calculated one from the Materials Project"}, "values": {"sites": {"Na": {"Vzz_1e21_V_per_m2": -0.8, "asymmetry": 0.07, "Vzz_axis": "along c", "isotope": "23Na", "quadrupole_coupling_size_MHz": 2.02, "highest_NQR_line_MHz": 1.01}, "Nb1": {"Vzz_1e21_V_per_m2": -15.0, "asymmetry": 0.04, "isotope": "93Nb", "quadrupole_coupling_size_MHz": 116, "highest_NQR_line_MHz": 19.4}, "Nb2": {"Vzz_1e21_V_per_m2": 5.06, "asymmetry": 0.34, "isotope": "93Nb", "quadrupole_coupling_size_MHz": 39.2, "highest_NQR_line_MHz": 6.47}, "P": {"Vzz_1e21_V_per_m2": 1.25, "asymmetry": 0.2}, "O1": {"Vzz_1e21_V_per_m2": 9.65, "asymmetry": 0.15, "isotope": "17O", "quadrupole_coupling_size_MHz": 5.98, "highest_NQR_line_MHz": 1.78}, "O2": {"Vzz_1e21_V_per_m2": 9.75, "asymmetry": 0.02, "isotope": "17O", "quadrupole_coupling_size_MHz": 6.03, "highest_NQR_line_MHz": 1.81}, "O3": {"Vzz_1e21_V_per_m2": 9.48, "asymmetry": 0.11, "isotope": "17O", "quadrupole_coupling_size_MHz": 5.87, "highest_NQR_line_MHz": 1.76}, "O4": {"Vzz_1e21_V_per_m2": 9.61, "asymmetry": 0.12, "isotope": "17O", "quadrupole_coupling_size_MHz": 5.95, "highest_NQR_line_MHz": 1.78}}}, "ground_state": {"method": "r²SCAN", "program": "dft", "energy_above_hull_meV_per_atom": 13, "magnetic_order": "ferromagnetic"}, "notes_on_the_results": {"notes": ["The gradients are those of the magnetic state, whose order, uneven filling of the orbitals or slight distortion can give a site a gradient or an asymmetry that the structure's symmetry forbids. Where it makes a site's atoms differ, the largest is given. Vzz runs from −1.00 to +1.25 at P and from +9.32 to +9.61 at O4. An NQR line leaves out the hyperfine field of that order, which would split it.", "The remaining notes are on the crystal's structure and ground state.", "A distortion to a lower symmetry strains the crystal by up to 0.5% and shifts atoms by up to 0.09 Å, which is averaged out in the structure that is given.", "Without a U, the gap in r²SCAN of a compound with moments on an open d shell can be several times too narrow."]}, "run_times": {"this_property": ["r²SCAN single point with electric field gradients (35 atoms, 108 k-points, spin-polarised): 2.2 min on 16 vCPUs (Intel Xeon)."]}}